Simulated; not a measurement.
{"formula": "Fe11Co5", "space_group": "P4/mmm", "property": "electric field gradients and quadrupole couplings", "method": {"name": "r²SCAN", "program": "dft", "known_error": "In our tests on 74 crystals, none a known magnet or with a U, 83 quadrupole couplings lay typically 10% from the measured ones, but small ones can be far off, and in four salts with nearly degenerate d orbitals Fe's Mössbauer splittings were mostly 1.6 to 3 times too large."}, "notes": ["The gradients are for atoms at rest. Vzz is the tensor's principal value of largest size. A coupling is the size of eQVzz/h, for the isotope's tabulated quadrupole moment Q (Stone, IAEA, INDC(NDS)-0833, 2021). A site's number counts its element's sites in the structure's order.", "The gradients are those of the magnetic state, whose order, uneven filling of the orbitals or slight distortion can give a site a gradient or an asymmetry that the structure's symmetry forbids. Where it makes a site's atoms differ, the largest is given. An NQR line leaves out the hyperfine field of that order, which would split it.", "The remaining notes are on the crystal's structure and ground state.", "r²SCAN puts the magnetic metals Cr, Fe and Co too low in energy beside many of their compounds, so one that has been made can seem unstable, most of all where that element is among its competing phases.", "r²SCAN can give a metal moments that are too large, or that the real one lacks, and can choose the wrong order."], "caution": "Some of these results are doubtful; see the notes after them.", "values": {"sites": {"Fe1": {"Vzz_1e21_V_per_m2": -0.71, "asymmetry": 0.0}, "Fe2": {"Vzz_1e21_V_per_m2": -0.5, "asymmetry": 0.0}, "Fe3": {"Vzz_1e21_V_per_m2": -0.4, "asymmetry": 0.0}, "Fe4": {"Vzz_1e21_V_per_m2": -1.8, "asymmetry": 0.75}, "Co1": {"Vzz_1e21_V_per_m2": -1.32, "asymmetry": 0.0, "Vzz_axis": "along c", "isotope": "59Co", "quadrupole_coupling_size_MHz": 13.4, "highest_NQR_line_MHz": 2.87}, "Co2": {"Vzz_1e21_V_per_m2": -1.02, "asymmetry": 0.18, "Vzz_axis": "at right angles to c", "isotope": "59Co", "quadrupole_coupling_size_MHz": 10.4, "highest_NQR_line_MHz": 2.22}, "Co3": {"Vzz_1e21_V_per_m2": 0.89, "asymmetry": 0.53, "Vzz_axis": "along c", "isotope": "59Co", "quadrupole_coupling_size_MHz": 9.08, "highest_NQR_line_MHz": 1.89}}}, "structure": {"cell": {"a": 5.686, "c": 5.662}, "sites": [["Fe", "1a", 0, 0, 0], ["Fe", "1b", 0, 0, 0.5], ["Fe", "1c", 0.5, 0.5, 0], ["Fe", "8r", 0.2513, 0.2513, 0.2507], ["Co", "1d", 0.5, 0.5, 0.5], ["Co", "2e", 0, 0.5, 0.5], ["Co", "2f", 0, 0.5, 0]], "relaxed_in": "r²SCAN", "starting_structure": "a calculated one from the Open Quantum Materials Database"}, "ground_state": {"method": "r²SCAN", "program": "dft", "energy_above_hull_meV_per_atom": 4, "magnetic_order": "ferromagnetic"}, "notes_on_the_results": {"notes": ["By Löwdin's projections, Co1's d orbitals hold 7.78 electrons, and dxy + dx²−y² − (dxz + dyz)/2 − dz² is −0.01, with z along the axis of Vzz; Co2's d orbitals hold 7.78 electrons, and dxy + dx²−y² − (dxz + dyz)/2 − dz² is −0.01, with z along the axis of Vzz; Co3's d orbitals hold 7.77 electrons, and dxy + dx²−y² − (dxz + dyz)/2 − dz² is +0.01, with z along the axis of Vzz. These counts move charge from anions to cations, so they compare only between sites with like neighbours, and to about 0.03 electron. A positive imbalance makes Vzz more positive, but uneven p orbitals, which aren't counted, often outweigh it.", "At Fe1, Fe2, Fe3 and Fe4, a coarser mesh of k-points may change the gradient by up to a quarter, or by 0.04 × 10²¹ V/m² where it is small."]}, "run_times": {"this_property": ["r²SCAN single point with electric field gradients, 2 runs (16 atoms, spin-polarised): 44 s (432 k-points) and 72 s (1,008 k-points) on 16 vCPUs (AMD EPYC).", "r²SCAN single point (16 atoms, 432 k-points, spin-polarised): 51 s on 16 vCPUs (AMD EPYC).", "Together these used 45 vCPU-minutes."]}}